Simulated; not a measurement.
{"formula": "Ca2Pt4Zn3", "space_group": "Cmce", "property": "electric field gradients and quadrupole couplings", "method": {"name": "r²SCAN", "program": "dft", "known_error": "These runs use's own PAW data, which differ from the ground state's."}, "notes": ["The gradients are for atoms at rest. Vzz is the tensor's principal value of largest size. A coupling is the size of eQVzz/h, for the isotope's tabulated quadrupole moment Q (Stone, IAEA, INDC(NDS)-0833, 2021). A site's number counts its element's sites in the structure's order.", "Spin–orbit coupling is left out, which can move the gradients at and beside Pt. In our tests it moved some heavy elements' by next to nothing, and Bi's in Bi₂Se₃ by over half."], "caution": "Some of these results are doubtful; see the notes after them.", "structure": {"cell": {"a": 5.581, "b": 15.348, "c": 7.394}, "sites": [["Ca", "8f", 0, 0.1031, 0.4063], ["Pt", "8e", 0.25, 0.4323, 0.25], ["Pt", "8f", 0, 0.1737, 0.0181], ["Zn", "4a", 0, 0, 0], ["Zn", "8e", 0.25, 0.2638, 0.25]], "relaxed_in": "r²SCAN", "starting_structure": "a calculated one from the Alexandria database"}, "values": {"sites": {"Ca": {"Vzz_1e21_V_per_m2": 1.12, "asymmetry": 0.14, "isotope": "43Ca", "quadrupole_coupling_size_MHz": 1.1, "highest_NQR_line_MHz": 0.236}, "Pt1": {"Vzz_1e21_V_per_m2": -27.8, "asymmetry": 0.52, "Vzz_axis": "at 37° to its shortest bond (to Zn)"}, "Pt2": {"Vzz_1e21_V_per_m2": -20.3, "asymmetry": 0.28, "Vzz_axis": "at 32° to its shortest bond (to Zn)"}, "Zn1": {"Vzz_1e21_V_per_m2": -7.47, "asymmetry": 0.22, "isotope": "67Zn", "quadrupole_coupling_size_MHz": 22.0, "highest_NQR_line_MHz": 6.55}, "Zn2": {"Vzz_1e21_V_per_m2": 2.25, "asymmetry": 0.25, "isotope": "67Zn", "quadrupole_coupling_size_MHz": 6.63, "highest_NQR_line_MHz": 1.96}}}, "ground_state": {"method": "r²SCAN", "program": "dft", "energy_above_hull_meV_per_atom": 33, "magnetic_order": "none"}, "notes_on_the_results": {"notes": ["By Löwdin's projections in the DFT code, Pt1's d orbitals hold 9.24 electrons, and dxy + dx²−y² − (dxz + dyz)/2 − dz² is +0.10, with z along the axis of Vzz; Pt2's d orbitals hold 9.32 electrons, and dxy + dx²−y² − (dxz + dyz)/2 − dz² is +0.06, with z along the axis of Vzz. These counts move charge from anions to cations, so they compare only between sites with like neighbours, and to about 0.03 electron. A positive imbalance makes Vzz more positive, but uneven p orbitals, which aren't counted, often outweigh it.", "The gradient at Pt1 and Pt2 is what is left of large parts that cancel.", "At Ca, Zn1 and Zn2, a coarser mesh of k-points may change the gradient by up to a quarter, or by 0.04 × 10²¹ V/m² where it is small.", "We haven't compared a gradient at Pt1 and Pt2 with measurement, so the known error doesn't cover it."]}, "run_times": {"this_property": ["r²SCAN single point with electric field gradients (18 atoms, 648 k-points): 3.3 min on 4 vCPUs (Intel Xeon).", "r²SCAN single point with electric field gradients on a coarser k-mesh as a check (18 atoms, 320 k-points): 48 s on 4 vCPUs (Intel Xeon).", "r²SCAN single point (18 atoms, 320 k-points): 27 s on 16 vCPUs (AMD EPYC).", "Together these used 24 vCPU-minutes."]}}